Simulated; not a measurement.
{"formula": "Ti2ZnB2", "space_group": "Cmmm", "property": "surface energy and work function", "of": {"face": "(1 1 0)", "terminations": ["Zn, with B at 0.62 Å beneath it as cut", "B, with Ti at 0.43 Å beneath it as cut"]}, "method": {"name": "r²SCAN on a slab", "program": "dft", "known_error": "In our r²SCAN tests, work functions were 0.2 eV too low on average and up to 0.7 (37 faces of 16 crystals), and five elements' mean surface energies within 21% of measurement; compounds' are untested."}, "notes": ["The surface stress is rough: in our test on one face of a metal, it went from 0.8 to 1.9 N/m with the mesh and the thickness.", "The slab's two sides differ, so its energy and stress are their means, and any pair of numbers is in the order of the terminations.", "The slab is bare and stoichiometric. A learned potential (PET-OMat) chose its cut and starting positions, from which r²SCAN relaxed it, with its middle held. A reconstruction may have been missed, and no other thickness was tried."], "structure": {"cell": {"a": 3.024, "b": 11.325, "c": 3.249}, "sites": [["Ti", "4i", 0, 0.1414, 0], ["Zn", "2c", 0.5, 0, 0.5], ["B", "4j", 0, 0.2877, 0.5]], "relaxed_in": "r²SCAN", "starting_structure": "a calculated one, made by putting other elements into a structure from the Materials Project or the Crystallography Open Database and relaxing it with the learned potential PET-OMat", "slab": {"atoms": 25, "thickness_A": 14.6, "surface_cell": {"a": 3.25, "b": 5.86, "gamma": 90.0}}}, "values": {"mean_surface_energy_J_per_m2": 3.08, "work_function_eV": [4.48, 4.46], "mean_tensile_surface_stress_averaged_over_directions_N_per_m": 2.5, "outer_atoms_move_out_from_slab_middle_A": [{"Zn": -0.02}, {"B": -0.09}]}, "ground_state": {"method": "r²SCAN", "program": "dft", "energy_above_hull_meV_per_atom": 8, "magnetic_order": "none"}, "notes_on_the_results": {"notes": ["The cut breaks 21.0 Ti–B (2.36 Å), 21.0 Ti–Zn (2.74 Å), 15.8 Ti–Ti (2.89 to 3.02 Å), 5.3 B–B (1.74 Å) and 5.3 Zn–B (2.40 Å) bonds per nm², besides 5.3 Zn–Zn (3.02 Å) contacts, for the two new faces together.", "Another cut of this face gives 3.09 J/m²."]}, "run_times": {"this_property": ["The learned potential PET-OMat, first guess at the structure, which DFT may not use (5 atoms): 12 s on 4 vCPUs (Intel Xeon).", "The learned potential PET-OMat, screening and relaxations of candidate slabs, 3 runs (at most 112 atoms): from 62 s (1 face) to 1.9 min (14 faces) on 16 vCPUs (AMD EPYC), summing to 4.0 min.", "r²SCAN relaxation in a fixed cell, 4 runs (cell with vacuum): from 41 s (15 atoms, 144 k-points, 5 steps) to 65 s (25 atoms, 84 k-points, 5 steps) on 16 vCPUs, summing to 3.8 min.", "r²SCAN single point, 5 runs: from 22 s (25 atoms, 170 k-points, cell with vacuum) to 94 s (25 atoms, 180 k-points, cell with vacuum) on 16 vCPUs, summing to 3.9 min.", "r²SCAN single point, 3 runs (5 atoms): from 40 s (3,600 k-points) to 42 s (3,672 k-points) on 4 vCPUs (Intel Xeon), summing to 2.0 min.", "Together these used 3.3 vCPU-hours.", "These runs were for 4 cuts of its faces together."]}}